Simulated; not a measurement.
{"formula": "MgBeS2", "space_group": "Cm", "property": "Pockels effect", "method": {"name": "r²SCAN perturbation theory for χ⁽²⁾, the Raman tensors, the Born charges and the vibrations at Γ, in a clamped cell at 0 K and at low optical frequency", "program": "The DFT code for χ⁽²⁾, the Raman tensors and the refractive indices for the vibrations, the Born charges and the clamped permittivity for the crystal's structure, with our own scripts for combining those by Veithen, Gonze and Ghosez's formula", "known_error": "In our tests on ten bulk crystals with gaps over 1.5 eV in r²SCAN, a main entry was typically 16% from the measured one and 0.6 to 1.3 times it, but three or four times off against films of AlN and GaN, and other entries were rougher."}, "notes": ["r is in Voigt's notation, with x along a, y along b and z normal to both. Symmetry gives the entries that aren't listed, and all change sign in the inverted crystal.", "Each largest value is over all polarisations of the light and directions of the field. The field's sense, which isn't given, is the one that makes r positive, and its parts' signs follow that.", "A field E changes the refractive index n by −n³rE/2.", "The electrons' and the ions' parts are given for the six largest entries only.", "The remaining notes are on the crystal's structure and ground state.", "The gap in r²SCAN is typically 20 to 30% too narrow, by our tests."], "structure": {"cell": {"a": 12.232, "b": 3.672, "c": 6.567, "beta": 99.01}, "sites": [["Mg", "2a", 0, 0, 0], ["Mg", "2a", 0.2405, 0, 0.7218], ["Be", "2a", 0.4886, 0, 0.478], ["Be", "2a", 0.7478, 0, 0.2447], ["S", "2a", 0.2009, 0, 0.0758], ["S", "2a", 0.4408, 0, 0.772], ["S", "2a", 0.6644, 0, 0.5063], ["S", "2a", 0.9237, 0, 0.3229]], "relaxed_in": "r²SCAN", "starting_structure": "a calculated one from the Alexandria database"}, "values": {"largest_r_pm_per_V": 0.88, "largest_n3r_pm_per_V": 8.06, "largest_n3r_over_the_permittivity_along_the_field_pm_per_V": 1.06, "of_the_largest_r": {"light_polarised": "at θ = 51° from z and φ = 73° from x", "field": "at θ = 63° from z and φ = 87° from x", "electrons_part_pm_per_V": -0.23, "ions_part_pm_per_V": 1.11, "clamped_permittivity_along_the_field": 7.67, "vibrations_that_give_most": [{"frequency_cm-1": 422, "part_pm_per_V": 0.68, "kinetic_energy": "80% on Be and 19% on S"}]}, "r_pm_per_V": {"r42": -0.75, "r23": -0.54, "r11": 0.38, "r62": -0.24, "r33": -0.15, "r53": -0.15, "r21": -0.07, "r13": -0.05, "r51": -0.03, "r31": -0.03}, "electrons_parts_pm_per_V": {"r42": 0.17, "r23": 0.17, "r11": -0.39, "r62": 0.14, "r33": -0.24, "r53": 0.32}, "ions_parts_pm_per_V": {"r42": -0.92, "r23": -0.71, "r11": 0.77, "r62": -0.38, "r33": 0.08, "r53": -0.46}, "refractive_indices_for_light_polarised": {"at θ = 55° from z and φ = 0° from x": 2.082, "at θ = 35° from z and φ = 180° from x": 2.089, "along b": 2.092}}, "ground_state": {"method": "r²SCAN", "program": "dft", "energy_above_hull_meV_per_atom": 82, "magnetic_order": "none"}, "notes_on_the_results": {"notes": ["The electrons' response keeps r²SCAN's own gap, which is about 3.9 eV on its k-mesh, though a mesh can miss the band edges. The cell is clamped, as above its acoustic resonances, so the part that a piezoelectric strain adds is left out.", "The product n³r is largest for about the same light and field as r.", "The ratio of n³r to the clamped permittivity along the field is largest for about the same light and field as r.", "The structure was relaxed with older ones. The vibrations and the Born charges have the older ones too."]}, "run_times": {"this_property": ["r²SCAN DFPT Γ-point phonons, permittivity and Born charges with their ground state (8 atoms, 72 k-points, further k-points of its own for the field's response): 17 s on 16 vCPUs (AMD EPYC).", "r²SCAN DFPT Raman tensors and χ⁽²⁾ with their ground state (8 atoms, 75 k-points, further k-points of its own for the field's response): 35 s on 16 vCPUs (Intel Xeon).", "Together these used 14 vCPU-minutes."]}}